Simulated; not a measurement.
{"material": "amorphous Hf₅₄Lu₄₆ oxynitride with 29% N", "family": "amorphous high-κ oxides", "design": {"base": "Hf", "second": "Lu", "second_percent": 46, "third": null, "third_percent": 0, "fourth": null, "fourth_percent": 0, "nitrogen": 29}, "nominal_atomic_percent": {"Hf": 21.21, "Lu": 18.07, "N": 17.61, "O": 43.11}, "method": "One cell of this glass, which learned potentials quenched from the melt and DFT then relaxed. One cell's values scatter about the glass's. Springs kept the hot anions from pairing. So fast a quench leaves more disorder than a real glass has, and the composition may really crystallise or unmix. VASP then calculated the cells in r²SCAN+rVV10 at one k-point, without spin. A cell counts as relaxed if no force is over 0.15 eV/Å. A learned potential proposes how the ions follow a strain or a field, and directions in which it slides are pinned. That can leave one cell's modulus a fifth too high. The moduli are Voigt's averages, an upper bound. Neighbours are counted within 1.32 times the cation's usual distance to its three nearest anions, and their means are over the cations. The mean bond length averages each kind of bond's median. The formation energy is from the elements' crystals and molecules, whose runs had their own cutoff and k-meshes, with no correction. The electrons' responses are plain r²SCAN's. The spectrum is of independent electrons on a finer mesh, with the empty bands raised by HSE06's shift. Tauc's line is fitted where α is 30,000 to 200,000 per cm, and no gap is given where it ends well below the cells' lowest transitions. The index is at 633 nm, from ε∞ in a finite field, with that spectrum's dispersion.", "check_against_measurements": {"summary": "Against measurements on dense films and bulk glasses of oxides and oxynitrides, this method's mean error, and its root-mean-square error in a change, were: density 1% low and 5% (45 cases); Young's modulus 18% low and 21% (29 cases); index 1% high and 3% (34 cases); dielectric constant κ 3% low and 37% (76 cases); Tauc gap 13% low and 23% (31 cases, and 1 with no value). Over amorphous materials of all sorts, they were 1% high and 2% for 50 bond lengths, and 1% high and 13% for 53 coordination numbers. No formation energy or thermal conductivity was compared.", "properties": {"density": {"bar": "met", "least_change_taken_as_resolved": "12%"}, "Young's modulus": {"bar": "missed, with an error in a change of 21% (23% among films), against a bar of 11% and 64% for predicting no change", "least_change_taken_as_resolved": "26%"}, "refractive index": {"bar": "missed, with an error in a change of 4.1% among films, against a bar of 3.5% and 19% for predicting no change", "least_change_taken_as_resolved": "7%"}, "dielectric constant κ": {"bar": "missed, with an error in a change of 37% (45% among films), against a bar of 15% and 90% for predicting no change", "least_change_taken_as_resolved": "57%"}, "Tauc gap": {"bar": "missed, with an error in a change of 23%, against a bar of 9% and 39% for predicting no change", "least_change_taken_as_resolved": "26%"}, "mean bond length": {"bar": "missed, with an error in a change of 2.7% among films, against a bar of 2% and 22% for predicting no change", "least_change_taken_as_resolved": "4%"}, "mean coordination number": {"bar": "missed, with an error in a change of 13% (15% among films), against a bar of 10% and 69% for predicting no change", "least_change_taken_as_resolved": "17%"}}}, "atoms_in_the_cell": {"Hf": 22, "Lu": 18, "N": 18, "O": 44}, "density_g_per_cm3": 8.876, "youngs_modulus_gpa": 112.645, "mean_coordination": 5.55, "mean_bond_length_angstrom": 2.161, "formation_energy_ev_per_atom": -3.057, "static_dielectric_constant": 16.519, "refractive_index": 2.171, "tauc_gap_ev": 3.545, "bulk_modulus_gpa": 97.638, "shear_modulus_gpa": 43.069, "electronic_dielectric_constant": 4.477, "hse06_gap_between_levels_at_gamma_ev": 3.541, "failures": [], "structure_from_the_learned_potential": {"cubic_cell_side_angstrom": 11.477, "positions_angstrom": {"Hf": [[3.932, 1.476, 4.901], [8.101, 3.575, 10.217], [5.93, 7.182, 6.166], [6.419, 9.176, 0.415], [11.091, 1.312, 9.253], [3.781, 9.279, 9.13], [7.848, 6.38, 0.568], [2.605, 6.064, 10.631], [5.191, 4.173, 10.306], [10.91, 4.035, 0.496], [7.391, 0.995, 4.557], [6.285, 7.812, 3.322], [0.747, 10.321, 10.631], [9.257, 6.5, 7.028], [5.258, 2.302, 1.709], [3.118, 8.951, 0.656], [6.616, 4.102, 6.475], [5.001, 10.527, 3.445], [3.277, 6.403, 7.657], [11.001, 1.058, 1.728], [3.959, 4.674, 4.816], [9.272, 2.821, 7.413]], "Lu": [[1.075, 6.398, 5.057], [7.951, 0.957, 0.732], [8.786, 3.291, 2.904], [1.667, 9.866, 3.848], [0.861, 3.74, 3.481], [2.003, 2.121, 11.15], [6.306, 7.19, 9.435], [1.509, 0.137, 7.281], [0.255, 8.766, 7.332], [10.767, 0.58, 5.035], [2.707, 3.146, 7.84], [9.556, 6.364, 3.735], [0.388, 7.177, 1.618], [4.253, 5.841, 2.074], [4.599, 10.26, 6.519], [8.912, 9.601, 2.949], [11.278, 5.375, 9.245], [5.229, 0.918, 10.103]], "N": [[6.729, 9.798, 2.493], [9.198, 2.024, 9.335], [6.464, 2.611, 11.235], [6.856, 5.348, 10.6], [5.038, 5.422, 6.751], [7.142, 1.795, 2.656], [10.978, 1.629, 7.084], [7.346, 3.69, 8.27], [7.727, 8.065, 10.914], [0.334, 0.64, 11.321], [6.116, 7.049, 1.481], [9.521, 2.593, 0.982], [4.721, 8.062, 7.608], [4.774, 8.599, 10.835], [3.566, 9.477, 2.48], [5.729, 0.224, 5.218], [5.09, 6.347, 4.196], [0.014, 10.646, 8.795]], "O": [[10.034, 4.672, 7.631], [3.708, 4.552, 0.145], [8.336, 5.248, 2.365], [0.882, 7.904, 3.571], [4.942, 10.871, 8.606], [3.16, 1.389, 6.733], [9.481, 11.193, 1.561], [8.912, 11.166, 4.545], [10.563, 7.217, 8.434], [1.98, 5.06, 8.866], [3.966, 1.554, 0.242], [6.516, 11.155, 11.295], [0.381, 11.386, 3.168], [2.6, 9.906, 7.567], [9.544, 5.023, 10.784], [1.002, 8.98, 0.635], [0.911, 2.781, 1.456], [11.131, 5.164, 2.139], [4.384, 5.888, 9.442], [0.236, 3.285, 10.232], [2.72, 10.413, 10.599], [1.8, 7.448, 6.736], [2.615, 2.886, 4.415], [10.442, 7.452, 5.773], [5.21, 3.059, 5.352], [4.723, 3.874, 2.708], [2.432, 5.406, 3.543], [7.49, 7.354, 7.567], [2.385, 7.695, 9.449], [11.034, 4.982, 4.691], [4.38, 0.931, 2.885], [0.672, 5.827, 11.201], [5.434, 8.952, 4.96], [1.737, 1.616, 8.998], [10.6, 2.225, 3.566], [0.46, 10.376, 5.753], [8.043, 7.855, 4.187], [4.344, 2.809, 9.1], [9.834, 7.782, 2.092], [2.735, 6.99, 0.987], [7.885, 5.48, 5.729], [3.249, 10.918, 4.881], [2.533, 4.924, 6.292], [8.117, 2.559, 5.643]]}}, "structure_relaxed_by_dft": {"cubic_cell_side_angstrom": 11.454, "positions_angstrom": {"Hf": [[3.945, 1.502, 4.875], [8.153, 3.605, 10.199], [5.889, 7.266, 6.196], [6.336, 9.175, 0.459], [11.066, 1.322, 9.194], [3.716, 9.297, 9.138], [7.9, 6.442, 0.622], [2.667, 6.022, 10.638], [5.271, 4.202, 10.263], [10.935, 4.003, 0.495], [7.387, 0.958, 4.513], [6.279, 7.807, 3.348], [0.598, 10.261, 10.622], [9.265, 6.469, 7.066], [5.228, 2.334, 1.698], [3.028, 8.932, 0.653], [6.646, 4.146, 6.43], [4.946, 10.506, 3.446], [3.275, 6.401, 7.669], [10.986, 1.04, 1.685], [3.963, 4.705, 4.841], [9.274, 2.828, 7.334]], "Lu": [[1.049, 6.36, 5.083], [7.924, 0.961, 0.709], [8.783, 3.293, 2.91], [1.639, 9.787, 3.827], [0.861, 3.696, 3.484], [2.022, 2.091, 11.045], [6.3, 7.226, 9.435], [1.496, 0.173, 7.21], [0.282, 8.775, 7.342], [10.74, 0.544, 4.985], [2.802, 3.117, 7.726], [9.507, 6.307, 3.8], [0.314, 7.102, 1.591], [4.244, 5.839, 2.092], [4.527, 10.331, 6.53], [8.892, 9.556, 2.891], [11.329, 5.348, 9.24], [5.247, 0.955, 10.057]], "N": [[6.697, 9.815, 2.524], [9.178, 2.048, 9.231], [6.497, 2.629, 11.196], [6.93, 5.382, 10.571], [5.042, 5.461, 6.729], [7.109, 1.795, 2.636], [10.952, 1.607, 7.006], [7.342, 3.76, 8.233], [7.694, 8.134, 10.934], [0.316, 0.65, 11.242], [6.118, 7.071, 1.499], [9.514, 2.579, 0.949], [4.706, 8.094, 7.639], [4.691, 8.585, 10.846], [3.533, 9.439, 2.466], [5.712, 0.238, 5.187], [5.06, 6.374, 4.202], [11.449, 10.64, 8.748]], "O": [[10.075, 4.657, 7.637], [3.81, 4.548, 0.177], [8.226, 5.237, 2.408], [0.74, 7.835, 3.553], [4.91, 10.851, 8.619], [3.326, 1.244, 6.765], [9.477, 11.143, 1.499], [8.895, 11.092, 4.499], [10.574, 7.21, 8.456], [2.052, 4.996, 8.88], [3.976, 1.54, 0.239], [6.467, 11.132, 11.277], [0.388, 11.319, 3.107], [2.519, 9.87, 7.574], [9.59, 5.034, 10.779], [0.909, 8.939, 0.67], [0.948, 2.757, 1.428], [11.023, 5.101, 2.178], [4.422, 5.907, 9.441], [0.231, 3.258, 10.179], [2.582, 10.375, 10.58], [1.834, 7.451, 6.71], [2.538, 2.871, 4.558], [10.439, 7.394, 5.788], [5.162, 3.08, 5.426], [4.666, 3.848, 2.792], [2.414, 5.394, 3.552], [7.475, 7.325, 7.541], [2.37, 7.637, 9.436], [11.005, 4.902, 4.722], [4.36, 0.955, 2.876], [0.732, 5.742, 11.228], [5.363, 8.968, 4.96], [1.725, 1.658, 8.885], [10.602, 2.185, 3.528], [0.447, 10.319, 5.705], [8.038, 7.869, 4.218], [4.357, 2.825, 9.097], [9.655, 7.642, 1.962], [2.702, 6.964, 1.006], [8.041, 5.416, 5.663], [3.197, 10.922, 4.835], [2.524, 4.944, 6.305], [8.094, 2.527, 5.585]]}}, "run_times": ["melt and quench on the learned potential PET-MAD-S 1.6 (with VASP's single points, to correct its pressure), 6 runs (99 to 102 atoms): 9,122 to 17,584 s each on 4 vCPUs (AMD EPYC).", "r²SCAN+rVV10 relaxation in VASP, 6 runs (99 to 102 atoms): 1,783 to 10,842 s each on 16 vCPUs (AMD EPYC, Intel Xeon).", "r²SCAN response to a field in VASP, 4 runs (99 to 102 atoms): 2,737 to 7,657 s each on 16 vCPUs (AMD EPYC, Intel Xeon).", "r²SCAN response to a field in VASP (again, by damped steps, as the Born charges had missed their sum rule) (102 atoms): 7,615 s on 16 vCPUs (AMD EPYC).", "r²SCAN+rVV10 force constants in VASP, 4 runs (99 to 102 atoms): 1,400 to 1,557 s each on 16 vCPUs (AMD EPYC, Intel Xeon).", "r²SCAN+rVV10 elastic constants in VASP, 6 runs (99 to 102 atoms): 1,861 to 2,772 s each on 16 vCPUs (AMD EPYC).", "HSE06 levels in VASP, 4 runs (99 to 102 atoms): 409 to 1,090 s each on 16 vCPUs (AMD EPYC, Intel Xeon).", "r²SCAN optical spectrum in VASP, 4 runs (99 to 102 atoms): 1,203 to 2,197 s each on 16 vCPUs (AMD EPYC)."]}